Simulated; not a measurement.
{"formula": "Hf3Ir2PdAl3", "space_group": "P-62m", "property": "relaxed structure and formation energy", "method": {"name": "r²SCAN", "program": "dft", "known_error": "On alloys and other crystals with few anions or none in our tests, it missed measured formation enthalpies by 0.05 eV per atom and volumes by 1.5% on average. Its competing phases and elements may have used one too. Put on one zero, their energies agreed within 0.13 meV per atom in nine of ten, but about one magnetic run in fifty ended in another state."}, "notes": ["The values with spin–orbit coupling rest on a further run, with no atom moved. All the others leave it out.", "The hull is built from a list of measured and predicted phases of these elements, in the same method. Most of those were relaxed by a learned potential and then loosely by DFT, which in a few left the potential's cell as it was.", "In our tests the cohesive energies of 22 transition metals missed by 0.4 eV per atom on average, and a compound carries its elements' errors in proportion.", "The states at the Fermi level are averaged over about 0.1 eV.", "The formation energy is relative to hcp Hf, fcc Ir, fcc Pd (ferromagnetic in r²SCAN, unlike the real metal; the moments lower that metal by about 10 meV per Pd atom) and fcc Al.", "Our list of phases has no other structure of this formula, so none was compared."], "structure": {"cell": {"a": 7.263, "c": 3.356}, "sites": [["Hf", "3f", 0.4033, 0, 0], ["Ir", "2d", "1/3", "2/3", 0.5], ["Pd", "1a", 0, 0, 0], ["Al", "3g", 0.7358, 0, 0.5]], "relaxed_in": "r²SCAN", "before_relaxation": {"source": "a calculated one from the Open Quantum Materials Database", "space_group": "P-62m", "cell": {"a": 7.214, "c": 3.45}, "sites": [["Hf", "3f", 0.4049, 0, 0], ["Ir", "2d", "1/3", "2/3", 0.5], ["Pd", "1a", 0, 0, 0], ["Al", "3g", 0.736, 0, 0.5]]}}, "values": {"formation_energy_eV_per_atom": -0.948, "energy_above_hull_meV_per_atom": 0, "cohesive_energy_eV_per_atom": 6.3, "band_gap_eV": 0.0, "states_at_fermi_level_per_eV_per_atom": 0.49, "unenhanced_sommerfeld_coefficient_mJ_per_K2_per_mol_of_atoms": 1.15, "density_g_per_cm3": 11.99, "volume_Å3_per_atom": 17.04, "magnetic_order": "none", "list_of_orders": [{"order": "parallel spins", "energy_meV_per_magnetic_atom": -3.0}, {"order": "no moments", "energy_meV_per_magnetic_atom": 0}], "formation_energy_with_spin_orbit_eV_per_atom": -0.953, "band_gap_with_spin_orbit_eV": 0.0, "states_at_fermi_level_with_spin_orbit_per_eV_per_atom": 0.44, "dimensions_of_bonding": 3, "is_polar": false, "nearest_neighbours_Å": {"Pd–Al": 2.55, "Ir–Al": 2.71, "Hf–Ir": 2.78}, "neighbours": {"Hf": "4 Ir at 2.78 Å, 1 Pd at 2.93 Å, 6 Al (2 at 2.94 and 4 at 3.08 Å) and 2 Hf at 3.36 Å", "Ir": "3 Al at 2.71 Å and 6 Hf at 2.78 Å", "Pd": "6 Al at 2.55 Å and 3 Hf at 2.93 Å", "Al": "2 Pd at 2.55 Å, 2 Ir at 2.71 Å and 6 Hf (2 at 2.94 and 4 at 3.08 Å)"}, "shortest_distances_of_other_pairs_Å": {"Al–Al": 3.32, "Ir–Ir": 3.36, "Pd–Pd": 3.36}, "lowest_mixture_of_other_formulas": [{"formula": "HfIrAl", "space_group": "Pnma", "share_of_atoms": 0.667, "formation_energy_eV_per_atom": -1.016, "structure_is_from": "OQMD"}, {"formula": "HfPdAl", "space_group": "P-62c", "share_of_atoms": 0.333, "formation_energy_eV_per_atom": -0.77, "structure_is_by_analogy": true}], "energy_above_that_mixture_meV_per_atom": -14}, "notes_on_the_results": {"notes": ["DFT reaches this structure both by itself and after a learned potential has taken the relaxation's first steps. No distortion of lower symmetry was looked for, except any that an order of spins or orbitals brings, so the crystal may be unstable against one.", "The relaxed crystal is itself among the listed phases, one from OQMD.", "This is the lowest state found from seven collinear starts. The list's distances and energies, per Ir, are from rougher runs with fewer k-points, on the structure relaxed from parallel spins. With the two compared states relaxed and with the full k-points, the lowest of them loses its moments."]}, "run_times": {"relaxation_and_ground_state": ["The learned potential PET-MAD, first guess at the structure, which DFT may not use (9 atoms): 11 s on 4 vCPUs (Intel Xeon).", "r²SCAN single point, 16 runs: from 10 s (9 atoms, 275 k-points, light settings) to 76 s (9 atoms, 735 k-points, spin-polarised) on 4 vCPUs (AMD EPYC), summing to 9.8 min.", "r²SCAN single point (18 atoms, 198 k-points, spin-polarised, light settings): 43 s on 16 vCPUs (AMD EPYC).", "r²SCAN relaxation, 3 runs (9 atoms): from 30 s (128 k-points, spin-polarised, 4 steps) to 61 s (300 k-points, 13 steps) on 4 vCPUs (AMD EPYC), summing to 2.0 min.", "r²SCAN single point with band energies (9 atoms, 432 k-points, bands at 144 k-points): 17 s on 16 vCPUs (AMD EPYC).", "r²SCAN single point with density of states (9 atoms, 144 k-points, 1,152-point k-mesh for the density of states): 29 s on 4 vCPUs (AMD EPYC).", "r²SCAN+SOC single point with density of states (9 atoms, 144 k-points, 1,152-point k-mesh for the density of states): 16 s on 16 vCPUs (AMD EPYC).", "Together these used 70 vCPU-minutes."]}}